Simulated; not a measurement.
{"formula": "Cu6AlSn", "space_group": "Pmm2", "property": "orbital make-up of the electronic states", "method": {"name": "r²SCAN, with Löwdin's projections of the states", "program": "our DFT code", "known_error": "In our tests on 61 crystals, our DFT code and VASP agreed within 0.05 eV on a centre and 1 point on a share nine times in ten, but another choice of orbitals often changes a share by 10 to 60% of itself, and typically moves a centre by 0.1 eV, or by 0.3 for an early metal's d and 0.7 for a metal's p."}, "notes": ["Our DFT code projects the states on free atoms' orbitals, made orthogonal by Löwdin's method, and our own script averages over energy, so counts and shares are approximate.", "A shell's centre is the mean energy of the middle 80% of its filled states, over all its element's atoms, and its marks are the means around their 10% and 90% points. Its count includes its share of the bonds, so a formally empty shell has one too.", "Energies are from the Fermi level, and states are counted down to −12 eV, or −17 for Al 3p, Sn 5s and Sn 5p. A shell may have gaps between its marks, so its centre is a mean and needn't be a level. Weight in a distant band can pull a mark far out, and the centre too.", "Densities of states are of both spins, and are converged to about 5%, except beside narrow peaks and in dips. Those at the Fermi level are averaged over about 0.1 eV, so beside a steep edge they take in its tail.", "The rest of the states lies in shells that aren't named, such as most elements' outer s, or in no orbital, as between the atoms. Most metals' empty p shells aren't projected on, so their neighbours' counts and shares take in part of that weight.", "These states are calculated without spin–orbit coupling, which would split Sn 5p.", "The remaining notes are on the crystal's structure and ground state.", "r²SCAN puts grey tin, the reference for Sn, about 0.1 eV per atom too far below white tin, the metal (against the real difference in Mehl et al., arXiv:2010.07168). So a metal's formation energy can be about 0.1 eV too high for each Sn atom, as our fit to measured intermetallics also finds, with a wide scatter. That changes its energy above the hull only where elemental Sn is a competing phase."], "structure": {"cell": {"a": 4.238, "b": 5.376, "c": 4.583}, "sites": [["Cu", "1a", 0, 0, 0], ["Cu", "1d", 0.5, 0.5, 0.3604], ["Cu", "2g", 0, 0.2646, 0.5353], ["Cu", "2h", 0.5, 0.2644, 0.8613], ["Al", "1b", 0, 0.5, 1.0284], ["Sn", "1c", 0.5, 0, 0.3632]], "relaxed_in": "r²SCAN", "starting_structure": "a guess, made by putting other elements into a known structure and scaling its cell"}, "values": {"filled_shells": {"Cu 3d": {"electrons_per_atom": 9.8, "centre_eV": -3.4, "lower_mark_eV": -4.7, "upper_mark_eV": -2.3}, "Al 3p": {"electrons_per_atom": 2.9, "centre_eV": -3.81, "lower_mark_eV": -7.4, "upper_mark_eV": -0.6}, "Sn 5s": {"electrons_per_atom": 1.5, "centre_eV": -8.25, "lower_mark_eV": -10.7, "upper_mark_eV": -1.7}, "Sn 5p": {"electrons_per_atom": 3.4, "centre_eV": -4.18, "lower_mark_eV": -7.3, "upper_mark_eV": -0.7}}, "states_at_the_fermi_level_per_eV_per_atom": 0.28, "mean_states_per_eV_per_atom_in_ranges_from_the_fermi_level": {"−1.5 to 0 eV": 0.35, "−0.3 to 0 eV": 0.31, "0 to 0.3 eV": 0.26, "0 to 1.5 eV": 0.21}, "shares_at_the_fermi_level_percent": {"Cu 3d": 26, "Al 3p": 19, "Sn 5p": 18, "Sn 5s": 4, "the rest": 34}, "states_at_the_fermi_level_per_eV_per_atom_of_its_element": {"Cu 3d": 0.097, "Al 3p": 0.43, "Sn 5s": 0.082, "Sn 5p": 0.42}}, "ground_state": {"method": "r²SCAN", "program": "our DFT code", "energy_above_hull_meV_per_atom": 35, "magnetic_order": "none"}, "notes_on_the_results": {"notes": ["Within 1.5 eV of the Fermi level the density of states, per eV and atom and averaged over about 0.1 eV, is highest (0.44) at the lower end of that range. Within 1.5 eV of the Fermi level it is lowest (0.15) at +1.40 eV."]}, "run_times": {"this_property": ["Our DFT code, r²SCAN single point with density of states (8 atoms, 504 k-points, 2,688-point k-mesh for the density of states): 37 s on 16 vCPUs (AMD EPYC)."]}}